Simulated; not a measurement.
{"formula": "Sr6ScAl(BO3)6", "space_group": "R-3", "property": "electric field gradients and quadrupole couplings", "method": {"name": "r²SCAN", "program": "dft", "known_error": "In our tests on 74 crystals, 83 quadrupole couplings of various elements lay typically 10% from the measured ones, and within 25% four times in five, though small ones can be far off."}, "notes": ["The gradients are for atoms at rest. Vzz is the tensor's principal value of largest size. A coupling is the size of eQVzz/h, for the isotope's tabulated quadrupole moment Q (Stone, IAEA, INDC(NDS)-0833, 2021). A site's number counts its element's sites in the structure's order.", "The remaining notes are on the crystal's structure and ground state.", "The gap in r²SCAN is typically 20 to 30% too narrow, by our tests."], "caution": "Some of these results are doubtful; see the notes after them.", "structure": {"cell": {"a": 12.04, "c": 9.003}, "sites": [["Sr", "18f", 0.0402, 0.4727, 0.3049], ["Sc", "3a", 0, 0, 0], ["Al", "3b", 0, 0, 0.5], ["B", "18f", 0.0559, 0.1864, 0.2388], ["O", "18f", 0.0105, 0.2641, 0.1915], ["O", "18f", 0.028, 0.8755, 0.1428], ["O", "18f", 0.044, 0.1502, 0.3862]], "relaxed_in": "r²SCAN", "starting_structure": "a calculated one from the Materials Cloud three-dimensional crystals database, as copied in the data set Massive Atomic Diversity"}, "values": {"sites": {"Sr": {"Vzz_1e21_V_per_m2": -5.77, "asymmetry": 0.31, "isotope": "87Sr", "quadrupole_coupling_size_MHz": 42.6, "highest_NQR_line_MHz": 7.04}, "Sc": {"Vzz_1e21_V_per_m2": -1.43, "asymmetry": 0.0, "isotope": "45Sc", "quadrupole_coupling_size_MHz": 7.62, "highest_NQR_line_MHz": 1.63}, "Al": {"Vzz_1e21_V_per_m2": -0.116, "asymmetry": 0.0, "Vzz_axis": "along c", "isotope": "27Al", "quadrupole_coupling_size_MHz": 0.411, "highest_NQR_line_MHz": 0.123}, "B": {"Vzz_1e21_V_per_m2": 2.7, "asymmetry": 0.17, "isotope": "11B", "quadrupole_coupling_size_MHz": 2.65, "highest_NQR_line_MHz": 1.33}, "O1": {"Vzz_1e21_V_per_m2": -6.16, "asymmetry": 0.51, "isotope": "17O", "quadrupole_coupling_size_MHz": 3.81, "highest_NQR_line_MHz": 1.09}, "O2": {"Vzz_1e21_V_per_m2": -6.02, "asymmetry": 0.72, "isotope": "17O", "quadrupole_coupling_size_MHz": 3.72, "highest_NQR_line_MHz": 1.03}, "O3": {"Vzz_1e21_V_per_m2": 6.26, "asymmetry": 0.99, "isotope": "17O", "quadrupole_coupling_size_MHz": 3.87, "highest_NQR_line_MHz": 1.03}}}, "ground_state": {"method": "r²SCAN", "program": "dft", "energy_above_hull_meV_per_atom": 0, "magnetic_order": "none"}, "notes_on_the_results": {"notes": ["By Löwdin's projections, Al's p orbital along the axis of Vzz holds 0.40 electrons, and the two across it 0.44 each on average. These counts move charge from anions to cations, so they compare only between sites with like neighbours, and to about 0.03 electron. So small an imbalance says little about the gradient.", "Where the asymmetry is near 1, Vzz's sign and axis say little."]}, "run_times": {"this_property": ["r²SCAN single point with electric field gradients (32 atoms, 100 k-points): 5 s on 16 vCPUs (AMD EPYC).", "r²SCAN single point (32 atoms, 100 k-points): 8 s on 16 vCPUs (AMD EPYC).", "Together these used 3.5 vCPU-minutes."]}}